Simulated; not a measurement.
{"formula": "C8H24Ge2InP", "space_group": "P-1", "property": "effective masses", "method": {"name": "r²SCAN+rVV10 without spin–orbit coupling or phonons, as the bare bands' conductivity masses, averaged over each edge's carriers at 300 K", "program": "The DFT code and BoltzTraP2 26.3.1"}, "notes": ["A carrier's mass is the harmonic mean over directions.", "The distance to the next band is the least at one k-point, among the states within 0.1 eV of the edge.", "A density-of-states mass gives the effective density of states at 300 K, and can lie under the conductivity mass where a band isn't parabolic.", "Coordinates of k are in the reciprocal axes of the conventional cell.", "The remaining notes are on the crystal's structure and ground state.", "In a crystal of molecules, the gap in r²SCAN+rVV10 was typically 35 to 45% narrower than by G₀W₀ in our tests."], "caution": "Some of these results are doubtful; see the notes after them.", "structure": {"cell": {"a": 9.174, "b": 9.275, "c": 9.533, "alpha": 77.72, "beta": 83.12, "gamma": 66}, "sites": [["In", "2i", 0.0472, 0.1594, 0.0676], ["Ge", "2i", 0.19, 0.1186, 0.6503], ["Ge", "2i", 0.2471, 0.6883, 0.2541], ["C", "2i", 0.118, 0.157, 0.4555], ["C", "2i", 0.1322, 0.6187, 0.8746], ["C", "2i", 0.2538, 0.2901, 0.6697], ["C", "2i", 0.2209, 0.4847, 0.2965], ["C", "2i", 0.2977, 0.1179, 0.0771], ["C", "2i", 0.315, 0.7254, 0.425], ["C", "2i", 0.3728, 0.9142, 0.6909], ["C", "2i", 0.4087, 0.6842, 0.1006], ["P", "2i", 0.0079, 0.8918, 0.1781], ["H", "2i", 0.0211, 0.2749, 0.4314], ["H", "2i", 0.0771, 0.066, 0.4414], ["H", "2i", 0.1541, 0.4066, 0.6514], ["H", "2i", 0.2005, 0.6405, 0.7764], ["H", "2i", 0.0705, 0.5457, 0.8566], ["H", "2i", 0.1429, 0.4801, 0.3915], ["H", "2i", 0.2168, 0.155, 0.3785], ["H", "2i", 0.1691, 0.4692, 0.2065], ["H", "2i", 0.225, 0.735, 0.5121], ["H", "2i", 0.2155, 0.5501, 0.9602], ["H", "2i", 0.2959, 0.27, 0.7772], ["H", "2i", 0.3076, 0.2315, 0.076], ["H", "2i", 0.3491, 0.0353, 0.1752], ["H", "2i", 0.3499, 0.2928, 0.5911], ["H", "2i", 0.336, 0.8359, 0.4002], ["H", "2i", 0.3404, 0.8139, 0.689], ["H", "2i", 0.3368, 0.3853, 0.3166], ["H", "2i", 0.3673, 0.067, -0.0144], ["H", "2i", 0.373, 0.6705, 0.0008], ["H", "2i", 0.4176, 0.8995, 0.7961], ["H", "2i", 0.4297, 0.7943, 0.0818], ["H", "2i", 0.4262, 0.6259, 0.4607], ["H", "2i", 0.4684, 0.9121, 0.6099], ["H", "2i", 0.4799, 0.4169, 0.8669]], "relaxed_in": "r²SCAN+rVV10", "starting_structure": "a calculated one from the Materials Project"}, "values": {"electron_mass_mₑ": 0.53, "electron_masses_by_direction_mₑ": {"at 14° from the normal to the bc plane": 0.48, "at 20° from [111]": 0.51, "at 19° from the normal to the ab plane": 0.59}, "electron_density_of_states_mass_mₑ": 0.51, "effective_density_of_conduction_states_at_300_K_per_cm3": 9.2e+18, "conduction_bottom_at": "Γ", "distance_to_the_next_conduction_band_eV": 0.29, "hole_mass_mₑ": 17, "hole_masses_by_direction_mₑ": {"at 11° from [110]": 10, "at 6° from the normal to the ab plane": 24, "at 13° from [1−10]": 26}, "hole_density_of_states_mass_mₑ": 9.6, "effective_density_of_valence_states_at_300_K_per_cm3": 7.4e+20, "valence_top_at": "zone-boundary point k = (0, 0, 0.5)", "distance_to_the_next_valence_band_eV": 0.23}, "ground_state": {"method": "r²SCAN+rVV10", "program": "dft", "energy_above_hull_meV_per_atom": 91, "magnetic_order": "none"}, "notes_on_the_results": {"notes": ["The remaining notes are on the crystal's structure and ground state.", "The crystal's relaxation moved far from the starting structure."], "on_the_method": {"known_error": "We have no test on crystals of molecules or on bands as narrow as its holes', whose masses depend strongly on the functional, and whose real carriers often hop as small polarons."}}, "run_times": {"this_property": ["r²SCAN+rVV10 single point with band energies, 6 runs (72 atoms, 18 k-points): from 17 s (bands at 1 k-point) to 86 s (bands at 241 k-points) on 16 vCPUs, summing to 4.5 min.", "BoltzTraP2, band interpolation and Boltzmann transport (72 atoms, 6 bands, 475 irreducible k-points): 4 s on 4 vCPUs (Intel Xeon).", "Together these used 73 vCPU-minutes."]}}